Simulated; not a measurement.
{"material": "amorphous SiO₂/largely crystalline HfO₂ with an oxide layer of 50% Ba and 50% Te", "family": "dipole layers between amorphous silica and largely crystalline hafnia", "design": {"dopant": "Te", "codopant": "Ba", "share": 50}, "added_cations_1e14_per_cm2": {"Ba": 3.63, "Te": 3.63}, "method": "Learned potentials made this structure. NEP89 quenched the two films, and PET-MAD relaxed them, and then, with every mass set to 25 u, melted the middle of the stack at 5000 K, held it at 3200 K for 4.5 ps, cooled it to 1400 K in 9 ps and then to 100 K, and relaxed it. r²SCAN at 500 eV (PAW, Γ point, dipole correction) then relaxed it for up to 12 steps, towards 0.12 eV/Å. Atoms tagged 0 stayed where the potentials put them, and those tagged 2 moved as one body. The undoped stacks' and crystalline oxides' values were calculated beforehand in the DFT code, with the same PAW files. A threshold shift is the vacuum step of a blank, which is the same stack with a layer of HfO₂, less this stack's.", "check_against_measurements": "This method missed its check: for six elements, differences between mean shifts were 0.32 V off, where 0.25 was allowed and predicting no change gives 0.44. That supports a large change's direction, and not its size. The other quantities are unchecked. No measured shift was compared for Ba. No measured shift was compared for Te.", "limits": "There is no silicon channel, gate metal or fixed charge, and the layer was put at the interface by hand. The potentials have no explicit long-range electrostatics. PET-MAD's energies favour large dipoles more than r²SCAN's do, so it probably exaggerates differences between layers. The slab's free faces can set its gap. The melt's height is fixed by an assumed volume for each oxide, which the added thickness mostly repeats.", "note": "This is one small glass. Its step scatters from glass to glass by 0.6 to 1.2 V, depending on the layer, so only the mean of many is a prediction. A state's shares are as the DFT code divides it among the atoms, and another division would give other shares.", "zero_of_the_shifts": "The blank only adds HfO₂ to HfO₂, which should shift nothing, yet its vacuum step lies 0.26 ± 0.05 V from that of the stack with no layer, for an unknown cause. So the zero of these shifts is unsure by about that much, and those from the blank were mostly more negative than the measured ones.", "threshold_shift_of_all_cells_V": {"mean": -1.042, "standard_error": 0.08, "cells": 127, "mean_from_the_stack_with_no_layer": -0.766}, "r2SCAN": {"vacuum_step_hafnia_less_silica_eV": -0.309, "slab_gap_eV": 2.87, "highest_filled_state_shares": {"O": 0.95, "Si": 0.02, "Hf": 0.01, "Te": 0.01, "Ba": 0.01}, "lowest_empty_state_shares": {"O": 0.42, "Si": 0.0, "Hf": 0.08, "Te": 0.49, "Ba": 0.01}, "threshold_shift_V": -1.316, "largest_force_left_eV_per_angstrom": 0.697, "dopants": {"Ba": {"effective_coordination_number": 5.18, "oxygen_bond_angstrom": 2.679, "share_of_its_oxygens_on_Si": 0.88, "share_of_its_oxygens_on_Hf": 0.06}, "Te": {"effective_coordination_number": 3.13, "oxygen_bond_angstrom": 1.918, "share_of_its_oxygens_on_Si": 0.38, "share_of_its_oxygens_on_Hf": 0.54}}, "Si_O_Si_bridges": 41, "oxygens_on_one_Si": 14, "O_O_bonds": 0}, "structure_from_the_learned_potentials": {"cell_angstrom": [10.5, 10.5, 30.0], "elements": "O Si O O O O O O O O O O O Si Si Si O O Si Si O O O O Si Si O Si Si O Si O Si O O O O Si O Si Si O O O Si O O O O O Si O O O O O O O Si O Si O Si O O Si Si Si Si O O O O Hf O O O Hf O O O Hf O O Hf O O Hf Hf O O Hf O O O O Hf O O O O Hf Hf O Hf O Hf Hf O Hf O O O Hf O O Hf O O Hf O O O Hf Hf O Hf O O O O Hf Hf O O Hf O O O O O Hf O O Te Te O O O Ba O O O Ba Te O O O O O Ba Ba Te O", "tags": "10011000111011110011001000001110011011000111110101101001111000011100110012112122211122112221111112212122222121121222112122112111221221122111222111111111111111111111", "positions_angstrom": [[8.199, 8.884, 13.482], [8.002, 7.991, 6.099], [7.133, 3.147, 7.47], [7.984, 6.467, 9.429], [3.451, 7.748, 9.994], [8.863, 3.274, 5.562], [6.727, 7.056, 5.712], [1.797, 2.548, 8.549], [1.162, 6.884, 10.239], [4.459, 8.397, 17.186], [6.117, 7.83, 15.048], [3.029, 1.208, 6.635], [1.725, 10.268, 11.623], [4.547, 9.776, 12.383], [9.426, 4.46, 11.53], [5.884, 8.823, 16.4], [7.755, 9.486, 5.437], [6.931, 1.698, 5.213], [6.847, 7.992, 13.605], [1.706, 9.246, 12.879], [6.109, 5.636, 7.845], [7.339, 0.576, 7.573], [4.752, 0.786, 12.83], [2.779, 5.827, 8.45], [5.842, 5.8, 6.258], [6.678, 1.872, 8.34], [9.803, 2.257, 8.018], [6.895, 0.259, 6.014], [4.5, 8.83, 9.503], [3.019, 5.187, 11.012], [2.648, 6.326, 9.985], [10.271, 7.116, 8.23], [10.006, 3.238, 6.699], [1.084, 9.919, 14.233], [9.155, 4.163, 15.387], [5.298, 10.439, 6.017], [5.828, 5.59, 10.546], [9.505, 3.027, 14.274], [10.113, 4.796, 7.145], [2.876, 5.554, 6.851], [8.895, 7.682, 8.888], [6.896, 1.906, 9.899], [10.0, 3.732, 12.887], [4.619, 9.919, 10.706], [0.006, 7.36, 11.198], [9.978, 0.691, 12.522], [8.03, 8.326, 7.683], [5.4, 4.184, 12.732], [1.516, 6.285, 6.266], [1.836, 2.364, 12.032], [0.893, 1.151, 11.686], [4.183, 9.732, 8.182], [3.284, 8.907, 13.022], [0.881, 2.665, 6.05], [4.234, 6.1, 6.127], [9.457, 8.364, 10.298], [3.889, 9.997, 20.842], [0.672, 8.058, 12.49], [6.46, 5.163, 12.045], [3.01, 3.944, 6.657], [10.464, 6.344, 6.806], [6.355, 4.455, 5.442], [4.367, 0.51, 7.22], [10.204, 3.816, 10.208], [0.167, 1.256, 10.222], [6.375, 6.393, 9.266], [2.219, 2.569, 6.969], [7.271, 3.165, 5.857], [0.265, 2.561, 9.294], [5.87, 7.964, 9.262], [9.401, 7.14, 5.8], [5.075, 1.674, 8.123], [9.252, 7.121, 19.117], [9.218, 10.095, 24.359], [0.537, 1.242, 17.808], [9.151, 9.649, 19.14], [5.717, 8.631, 22.966], [9.298, 5.772, 20.582], [2.217, 0.854, 22.779], [2.218, 3.38, 22.968], [7.468, 0.888, 24.735], [7.448, 8.523, 19.302], [2.718, 10.269, 18.738], [7.463, 9.98, 20.938], [7.466, 7.513, 23.256], [3.966, 6.139, 24.727], [5.712, 2.064, 19.22], [4.077, 3.29, 19.526], [2.218, 10.096, 24.361], [3.969, 8.947, 24.787], [9.216, 0.849, 22.776], [5.712, 0.556, 20.685], [7.449, 1.992, 21.174], [9.079, 4.368, 19.036], [0.635, 9.957, 20.647], [7.477, 7.214, 21.063], [7.463, 3.206, 19.574], [3.968, 0.889, 24.731], [2.218, 8.63, 22.968], [5.65, 7.151, 19.18], [5.718, 6.106, 22.774], [2.299, 6.036, 20.606], [3.967, 2.264, 23.26], [9.217, 3.374, 22.971], [5.718, 4.848, 24.356], [7.464, 3.699, 24.786], [3.966, 7.515, 23.258], [0.267, 3.021, 19.058], [7.466, 8.947, 24.782], [4.082, 8.576, 19.241], [3.997, 2.011, 21.152], [0.469, 3.696, 24.786], [7.447, 4.686, 20.938], [5.718, 10.098, 24.359], [9.219, 8.626, 22.968], [0.465, 6.137, 24.736], [9.216, 0.529, 20.646], [4.012, 7.27, 21.105], [9.221, 6.098, 22.775], [2.249, 0.768, 20.629], [2.212, 6.103, 22.777], [3.968, 3.698, 24.785], [0.736, 4.738, 20.278], [0.304, 8.44, 19.318], [0.467, 7.509, 23.261], [0.747, 8.989, 17.349], [5.766, 5.921, 20.725], [2.208, 7.531, 19.229], [0.468, 8.946, 24.787], [7.467, 6.14, 24.727], [5.763, 9.738, 19.166], [2.217, 4.847, 24.359], [7.466, 2.262, 23.261], [0.456, 7.162, 21.109], [4.008, 4.705, 20.923], [0.468, 2.261, 23.26], [5.717, 3.381, 22.965], [0.744, 3.993, 17.312], [3.318, 5.123, 18.514], [2.311, 2.433, 19.289], [5.72, 0.855, 22.779], [9.218, 4.846, 24.359], [0.465, 0.886, 24.731], [0.407, 1.978, 21.029], [4.819, 5.499, 17.376], [1.768, 0.045, 17.093], [5.828, 10.338, 15.92], [0.186, 1.969, 14.777], [8.298, 1.935, 14.126], [5.755, 1.995, 14.937], [4.62, 3.933, 16.403], [9.755, 6.031, 11.693], [5.833, 8.814, 12.584], [7.719, 10.428, 11.271], [10.36, 5.354, 16.398], [6.912, 6.487, 12.898], [5.848, 4.566, 18.865], [8.984, 1.902, 19.158], [7.174, 8.431, 17.331], [1.114, 5.657, 15.105], [2.58, 4.547, 13.369], [4.307, 2.623, 10.798], [9.755, 0.248, 14.396], [7.825, 4.321, 11.608]]}, "structure_after_r2SCAN": {"cell_angstrom": [10.5, 10.5, 30.0], "elements": "O Si O O O O O O O O O O O Si Si Si O O Si Si O O O O Si Si O Si Si O Si O Si O O O O Si O Si Si O O O Si O O O O O Si O O O O O O O Si O Si O Si O O Si Si Si Si O O O O Hf O O O Hf O O O Hf O O Hf O O Hf Hf O O Hf O O O O Hf O O O O Hf Hf O Hf O Hf Hf O Hf O O O Hf O O Hf O O Hf O O O Hf Hf O Hf O O O O Hf Hf O O Hf O O O O O Hf O O Te Te O O O Ba O O O Ba Te O O O O O Ba Ba Te O", "tags": "10011000111011110011001000001110011011000111110101101001111000011100110012112122211122112221111112212122222121121222112122112111221221122111222111111111111111111111", "positions_angstrom": [[8.612, 8.807, 13.147], [8.002, 7.991, 6.099], [7.133, 3.147, 7.47], [7.991, 6.472, 9.438], [3.351, 7.83, 9.984], [8.863, 3.274, 5.562], [6.727, 7.056, 5.712], [1.797, 2.548, 8.549], [1.122, 6.74, 10.211], [5.352, 8.517, 16.927], [6.784, 7.746, 14.897], [3.029, 1.208, 6.635], [1.938, 10.259, 11.509], [4.783, 9.798, 12.347], [9.547, 4.458, 11.56], [6.749, 8.898, 16.115], [7.755, 9.486, 5.437], [6.931, 1.698, 5.213], [7.24, 7.99, 13.376], [1.946, 9.226, 12.764], [6.109, 5.636, 7.845], [7.339, 0.576, 7.573], [4.904, 0.817, 12.797], [2.779, 5.827, 8.45], [5.842, 5.8, 6.258], [6.678, 1.872, 8.34], [9.803, 2.257, 8.018], [6.895, 0.259, 6.014], [4.5, 8.818, 9.499], [3.138, 5.248, 11.008], [2.656, 6.345, 9.981], [10.271, 7.116, 8.23], [10.006, 3.238, 6.699], [1.392, 9.914, 14.145], [9.507, 4.097, 15.433], [5.298, 10.439, 6.017], [5.912, 5.413, 10.501], [9.772, 2.986, 14.274], [10.113, 4.796, 7.145], [2.876, 5.554, 6.851], [8.895, 7.682, 8.888], [6.914, 1.944, 9.888], [10.198, 3.731, 12.883], [4.789, 9.894, 10.678], [0.051, 7.353, 11.204], [10.219, 0.641, 12.507], [8.03, 8.326, 7.683], [5.566, 4.192, 12.806], [1.516, 6.285, 6.266], [1.963, 2.356, 11.899], [1.056, 1.108, 11.595], [4.183, 9.732, 8.182], [3.524, 8.884, 12.925], [0.881, 2.665, 6.05], [4.234, 6.1, 6.127], [9.503, 8.35, 10.285], [4.914, 10.155, 20.509], [0.885, 8.067, 12.387], [6.6, 5.11, 12.001], [3.01, 3.944, 6.657], [10.464, 6.344, 6.806], [6.355, 4.455, 5.442], [4.367, 0.51, 7.22], [10.279, 3.812, 10.215], [0.209, 1.226, 10.192], [6.388, 6.336, 9.275], [2.219, 2.569, 6.969], [7.271, 3.165, 5.857], [0.286, 2.554, 9.288], [5.803, 7.862, 9.264], [9.401, 7.14, 5.8], [5.075, 1.674, 8.123], [10.288, 7.262, 18.738], [10.281, 10.236, 23.985], [1.633, 1.419, 17.412], [10.177, 9.803, 18.758], [6.78, 8.772, 22.592], [10.342, 5.929, 20.225], [3.281, 0.995, 22.405], [3.281, 3.521, 22.593], [8.531, 1.029, 24.361], [8.481, 8.684, 18.932], [3.783, 10.474, 18.359], [8.511, 10.129, 20.553], [8.53, 7.654, 22.881], [5.029, 6.28, 24.352], [6.798, 2.213, 18.849], [5.134, 3.436, 19.042], [3.281, 10.238, 23.986], [5.032, 9.088, 24.412], [10.279, 0.99, 22.402], [6.75, 0.714, 20.318], [8.525, 2.122, 20.804], [10.102, 4.543, 18.666], [1.678, 10.133, 20.262], [8.512, 7.368, 20.666], [8.52, 3.354, 19.232], [5.031, 1.03, 24.356], [3.281, 8.77, 22.594], [6.644, 7.243, 18.761], [6.781, 6.246, 22.4], [3.36, 6.172, 20.237], [5.03, 2.405, 22.886], [10.28, 3.516, 22.596], [6.781, 4.989, 23.982], [8.528, 3.84, 24.411], [5.029, 7.656, 22.883], [1.313, 3.198, 18.64], [8.53, 9.088, 24.408], [5.078, 8.731, 18.962], [5.053, 2.158, 20.73], [1.532, 3.837, 24.411], [8.521, 4.819, 20.619], [6.782, 10.239, 23.985], [10.282, 8.767, 22.593], [1.528, 6.278, 24.361], [10.265, 0.689, 20.271], [5.087, 7.404, 20.739], [10.284, 6.239, 22.4], [3.297, 0.967, 20.258], [3.275, 6.244, 22.402], [5.031, 3.839, 24.411], [1.778, 4.909, 19.868], [1.331, 8.592, 18.992], [1.53, 7.65, 22.886], [1.786, 9.149, 17.034], [6.822, 6.044, 20.37], [3.223, 7.751, 18.945], [1.531, 9.087, 24.413], [8.53, 6.281, 24.353], [6.781, 9.866, 18.828], [3.28, 4.988, 23.984], [8.53, 2.402, 22.887], [1.476, 7.308, 20.746], [5.084, 4.817, 20.52], [1.531, 2.402, 22.885], [6.78, 3.522, 22.591], [1.491, 4.229, 16.832], [4.34, 5.498, 18.287], [3.336, 2.649, 18.9], [6.783, 0.996, 22.404], [10.281, 4.987, 23.985], [1.528, 1.027, 24.357], [1.465, 2.14, 20.643], [5.853, 5.637, 17.17], [2.804, 0.168, 16.731], [6.701, 10.354, 15.48], [0.469, 1.923, 14.716], [8.575, 1.905, 14.095], [6.077, 2.059, 14.824], [5.428, 3.778, 16.826], [9.795, 6.041, 11.753], [6.128, 8.924, 12.577], [7.962, 10.57, 11.254], [10.73, 5.461, 16.213], [7.09, 6.518, 12.649], [6.967, 4.788, 18.572], [10.054, 2.07, 18.782], [8.121, 8.584, 16.954], [1.158, 5.888, 14.729], [2.668, 4.514, 13.324], [4.423, 2.682, 10.79], [10.047, 0.211, 14.373], [7.956, 4.23, 11.634]]}, "run_times": ["melt and quench of 2 cells with the learned potential PET-MAD, 64 runs (164 atoms): 2,436 to 5,922 s each on 4 vCPUs (AMD EPYC, Intel Xeon).", "r²SCAN relaxation, 127 runs (164 atoms): 134 to 1,048 s each on 16 vCPUs (AMD EPYC, Intel Xeon).", "HSE06 single point, 4 runs (164 atoms): 400 to 877 s each on 16 vCPUs (AMD EPYC, Intel Xeon)."]}